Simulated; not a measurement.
{"formula": "Mg3Cu4Al2", "space_group": "C2/m", "property": "electric field gradients and quadrupole couplings", "method": {"name": "r²SCAN", "program": "dft", "known_error": "In our tests on 74 crystals, 83 quadrupole couplings of various elements lay typically 10% from the measured ones, and within 25% four times in five, though small ones can be far off."}, "notes": ["The gradients are for atoms at rest. Vzz is the tensor's principal value of largest size. A coupling is the size of eQVzz/h, for the isotope's tabulated quadrupole moment Q (Stone, IAEA, INDC(NDS)-0833, 2021). A site's number counts its element's sites in the structure's order."], "caution": "The crystal's structure or ground state is in some doubt; see the notes after the results.", "values": {"sites": {"Mg1": {"Vzz_1e21_V_per_m2": 0.16, "asymmetry": 0.13, "isotope": "25Mg", "quadrupole_coupling_size_MHz": 0.779, "highest_NQR_line_MHz": 0.233}, "Mg2": {"Vzz_1e21_V_per_m2": -0.19, "asymmetry": 0.01, "isotope": "25Mg", "quadrupole_coupling_size_MHz": 0.911, "highest_NQR_line_MHz": 0.273}, "Mg3": {"Vzz_1e21_V_per_m2": -0.27, "asymmetry": 0.0, "isotope": "25Mg", "quadrupole_coupling_size_MHz": 1.28, "highest_NQR_line_MHz": 0.384}, "Cu1": {"Vzz_1e21_V_per_m2": -2.72, "asymmetry": 0.29, "Vzz_axis": "along b (towards a neighbouring Cu)", "isotope": "63Cu", "quadrupole_coupling_size_MHz": 14.5, "highest_NQR_line_MHz": 7.33}, "Cu2": {"Vzz_1e21_V_per_m2": -3.91, "asymmetry": 0.58, "Vzz_axis": "along a", "isotope": "63Cu", "quadrupole_coupling_size_MHz": 20.8, "highest_NQR_line_MHz": 11.0}, "Cu3": {"Vzz_1e21_V_per_m2": -3.99, "asymmetry": 0.59, "Vzz_axis": "at 53° to its shortest bond (to Al)", "isotope": "63Cu", "quadrupole_coupling_size_MHz": 21.2, "highest_NQR_line_MHz": 11.2}, "Al1": {"Vzz_1e21_V_per_m2": -1.5, "asymmetry": 0.16, "isotope": "27Al", "quadrupole_coupling_size_MHz": 5.31, "highest_NQR_line_MHz": 1.58}, "Al2": {"Vzz_1e21_V_per_m2": -2.3, "asymmetry": 0.03, "isotope": "27Al", "quadrupole_coupling_size_MHz": 8.15, "highest_NQR_line_MHz": 2.45}, "Al3": {"Vzz_1e21_V_per_m2": -1.82, "asymmetry": 0.05, "isotope": "27Al", "quadrupole_coupling_size_MHz": 6.46, "highest_NQR_line_MHz": 1.94}}}, "structure": {"cell": {"a": 8.721, "b": 5.057, "c": 12.195, "beta": 90.6}, "sites": [["Mg", "4i", 0.1633, 0, 0.2175], ["Mg", "4i", 0.1661, 0, 0.46], ["Mg", "4i", 0.4939, 0, 0.1298], ["Cu", "4e", 0.25, 0.25, 0], ["Cu", "4i", 0.3362, 0, 0.6635], ["Cu", "8j", 0.0853, 0.2497, 0.6648], ["Al", "2a", 0, 0, 0], ["Al", "2d", 0, 0.5, 0.5], ["Al", "4i", 0.1772, 0, 0.8276]], "relaxed_in": "r²SCAN", "starting_structure": "a calculated one from the Materials Project"}, "ground_state": {"method": "r²SCAN", "program": "dft", "energy_above_hull_meV_per_atom": 0, "magnetic_order": "none"}, "notes_on_the_results": {"notes": ["By Löwdin's projections, Cu1's d orbitals hold 9.76 electrons, and dxy + dx²−y² − (dxz + dyz)/2 − dz² is −0.01, with z along the axis of Vzz; Cu2's d orbitals hold 9.79 electrons, and dxy + dx²−y² − (dxz + dyz)/2 − dz² is +0.01, with z along the axis of Vzz; Cu3's d orbitals hold 9.79 electrons, and dxy + dx²−y² − (dxz + dyz)/2 − dz² is +0.02, with z along the axis of Vzz. These counts move charge from anions to cations, so they compare only between sites with like neighbours, and to about 0.03 electron. A positive imbalance makes Vzz more positive, but uneven p orbitals, which aren't counted, often outweigh it.", "At Mg1, Mg2, Mg3, Al1, Al2 and Al3, a coarser mesh of k-points may change the gradient by up to a quarter, or by 0.04 × 10²¹ V/m² where it is small.", "The remaining notes are on the crystal's structure and ground state.", "Learned potentials relaxed some other structures of this formula and put them higher, and DFT didn't calculate them, so one may still be lower."]}, "run_times": {"this_property": ["r²SCAN single point with electric field gradients, 2 runs (18 atoms): 42 s (336 k-points) and 63 s (720 k-points) on 16 vCPUs (Intel Xeon).", "r²SCAN single point (18 atoms, 336 k-points): 17 s on 16 vCPUs (AMD EPYC).", "Together these used 33 vCPU-minutes."]}}